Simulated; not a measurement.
{"formula": "Li2AgNpCl8", "space_group": "P-1", "property": "effective masses", "method": {"name": "r²SCAN+rVV10 without spin–orbit coupling or phonons, as the bare bands' conductivity masses, averaged over each edge's carriers at 300 K", "program": "The DFT code and BoltzTraP2 26.3.1"}, "notes": ["A carrier's mass is the harmonic mean over directions.", "The distance to the next band is the least at one k-point, among the states within 0.1 eV of the edge.", "A density-of-states mass is that of one band with both spins which would hold as many carriers.", "The moments are held in their order, which a real crystal may have lost at 300 K. Another order, even of nearly the same energy, can halve or double a heavy mass.", "In reality an actinide's 5f bands are much changed by spin–orbit coupling and by correlation, which are left out, so the figures for any edge that is made of them are only a rough guide.", "Coordinates of k are in the reciprocal axes of the conventional cell.", "The remaining notes are on the crystal's structure and ground state.", "A partly filled 5f shell has several states in r²SCAN, and a calculation can end in one that is up to 0.1 eV per atom above the lowest, with another gap and another ranking of the magnetic orders.", "The ground state's moments on neptunium are the spins alone, without the orbital moments that spin–orbit coupling brings. The real moments on neptunium, and their order, may be quite different, or they may vanish.", "r²SCAN puts the filled 5f levels of neptunium too high and the empty ones too low, so the real gap may be much wider than r²SCAN's, as it was by 1.5 to 2 eV in our tests of three dioxides.", "r²SCAN+rVV10 can choose the wrong magnetic order, or give one to a crystal that really has none."], "caution": "Some of these results are doubtful; see the notes after them.", "values": {"electron_mass_mₑ": 2.8, "electron_masses_by_direction_mₑ": {"at 11° from c": 1.1, "at 12° from the normal to the ac plane": 8.0, "at 10° from a": 16}, "electron_density_of_states_mass_mₑ": 2.6, "effective_density_of_conduction_states_at_300_K_per_cm3": 1.1e+20, "conduction_bottom_at": "zone-boundary point k = (0.5, 0, 0)", "distance_to_the_next_conduction_band_of_its_spin_eV": 1.18, "distance_to_the_conduction_bottom_of_the_other_spin_eV": 1.73, "hole_mass_mₑ": 8.6, "hole_masses_by_direction_mₑ": {"at 11° from [1−10]": 4.5, "at 20° from the normal to the ab plane": 11, "at 18° from [110]": 27}, "hole_density_of_states_mass_mₑ": 5.2, "effective_density_of_valence_states_at_300_K_per_cm3": 3e+20, "valence_top_at": "zone-boundary point k = (0, 0, 0.5)", "distance_to_the_next_valence_band_of_its_spin_eV": 0.04, "distance_to_the_valence_top_of_the_other_spin_eV": 0.1}, "structure": {"cell": {"a": 6.256, "b": 6.865, "c": 7.927, "alpha": 71.02, "beta": 86.64, "gamma": 68.56}, "sites": [["Li", "2i", 0.4004, 0.3806, 0.1738], ["Ag", "1a", 0, 0, 0], ["Np", "1b", 0, 0, 0.5], ["Cl", "2i", 0.0813, 0.2141, 0.6967], ["Cl", "2i", 0.0657, 0.2821, 0.2061], ["Cl", "2i", 0.4015, 0.7468, 0.0566], ["Cl", "2i", 0.4277, 0.7545, 0.5345]], "relaxed_in": "r²SCAN+rVV10", "starting_structure": "a calculated one from the Alexandria database"}, "ground_state": {"method": "r²SCAN+rVV10", "program": "dft", "energy_above_hull_meV_per_atom": 34, "magnetic_order": "ferrimagnetic", "kind_of_order_is_decided_in_this_method": false}, "notes_on_the_results": {"notes": ["HSE06 puts the valence top at zone-boundary point k = (0.5, 0, −0.5), so the holes' masses may differ from these.", "The gap of these bands, 0.45 eV, is well under HSE06's, 1.52, so their edges may be other states than the real ones, or have other shapes.", "The remaining notes are on the crystal's structure and ground state.", "The crystal's relaxation moved far from the starting structure.", "The magnetic order is undecided, since the lowest states are too close to rank with confidence.", "The gap depends on the order: in r²SCAN+rVV10 and on the same k-points, another state, with opposed spins and no net moment, has a gap that is 0.06 eV wider."], "on_the_method": {"known_error": "We have no test on magnets or on bands as narrow as its holes', whose masses depend strongly on the functional, and whose real carriers often hop as small polarons."}}, "run_times": {"this_property": ["r²SCAN+rVV10 single point with band energies, 5 runs (12 atoms, 150 k-points, spin-polarised): from 52 s (bands at 106 k-points) to 2.8 min (bands at 294 k-points) on 16 vCPUs, summing to 8.3 min.", "BoltzTraP2, band interpolation and Boltzmann transport (12 atoms, 5 bands, 623 irreducible k-points): 9 s on 4 vCPUs (AMD EPYC).", "Together these used 2.2 vCPU-hours."]}}